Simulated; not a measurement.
{"material": "amorphous SiO₂/largely crystalline HfO₂ with an oxide layer of 75% W and 25% Rb", "family": "dipole layers between amorphous silica and largely crystalline hafnia", "design": {"dopant": "W", "codopant": "Rb", "share": 25}, "added_cations_1e14_per_cm2": {"Rb": 1.81, "W": 5.44}, "method": "Learned potentials made this structure. NEP89 quenched the two films, and PET-MAD relaxed them, and then, with every mass set to 25 u, melted the middle of the stack at 5000 K, held it at 3200 K for 4.5 ps, cooled it to 1400 K in 9 ps and then to 100 K, and relaxed it. r²SCAN at 500 eV (PAW, Γ point, dipole correction) then relaxed it for up to 12 steps, towards 0.12 eV/Å. Atoms tagged 0 stayed where the potentials put them, and those tagged 2 moved as one body. The undoped stacks' and crystalline oxides' values were calculated beforehand in the DFT code, with the same PAW files. A threshold shift is the vacuum step of a blank, which is the same stack with a layer of HfO₂, less this stack's.", "check_against_measurements": "This method missed its check: for six elements, differences between mean shifts were 0.32 V off, where 0.25 was allowed and predicting no change gives 0.44. That supports a large change's direction, and not its size. The other quantities are unchecked. No measured shift was compared for Rb. No measured shift was compared for W.", "limits": "There is no silicon channel, gate metal or fixed charge, and the layer was put at the interface by hand. The potentials have no explicit long-range electrostatics. PET-MAD's energies favour large dipoles more than r²SCAN's do, so it probably exaggerates differences between layers. The slab's free faces can set its gap. The melt's height is fixed by an assumed volume for each oxide, which the added thickness mostly repeats.", "note": "This is one small glass. Its step scatters from glass to glass by 0.6 to 1.2 V, depending on the layer, so only the mean of many is a prediction. A state's shares are as the DFT code divides it among the atoms, and another division would give other shares.", "zero_of_the_shifts": "The blank only adds HfO₂ to HfO₂, which should shift nothing, yet its vacuum step lies 0.26 ± 0.05 V from that of the stack with no layer, for an unknown cause. So the zero of these shifts is unsure by about that much, and those from the blank were mostly more negative than the measured ones.", "threshold_shift_of_all_cells_V": {"mean": -0.943, "standard_error": 0.091, "cells": 125, "mean_from_the_stack_with_no_layer": -0.665}, "r2SCAN": {"vacuum_step_hafnia_less_silica_eV": 0.649, "slab_gap_eV": 2.953, "highest_filled_state_shares": {"O": 0.95, "Si": 0.0, "Hf": 0.05, "W": 0.0, "Rb": 0.0}, "lowest_empty_state_shares": {"O": 0.4, "Si": 0.0, "Hf": 0.06, "W": 0.55, "Rb": 0.0}, "threshold_shift_V": -1.397, "largest_force_left_eV_per_angstrom": 0.1, "dopants": {"Rb": {"effective_coordination_number": 5.71, "oxygen_bond_angstrom": 3.014, "share_of_its_oxygens_on_Si": 0.29, "share_of_its_oxygens_on_Hf": 0.36}, "W": {"effective_coordination_number": 4.36, "oxygen_bond_angstrom": 1.817, "share_of_its_oxygens_on_Si": 0.0, "share_of_its_oxygens_on_Hf": 0.73}}, "Si_O_Si_bridges": 48, "oxygens_on_one_Si": 0, "O_O_bonds": 0}, "structure_from_the_learned_potentials": {"cell_angstrom": [10.5, 10.5, 30.0], "elements": "O Si Si O Si Si O O O O O O O O Si Si O Si O O Si O Si O O O O O O O O O Si Si Si Si O Si O O O O O O O O O Si Si Si O O Si O Si Si Si O O Si O Si O O O O O O O O Si O O O O Hf O Hf Hf O O Hf O O Hf O O O O O O O O O Hf O O O O Hf Hf O Hf Hf Hf O O Hf O Hf O O Hf Hf Hf O Hf O Hf Hf O Hf O O O O O O O O O O O O Hf O O Hf O O Hf Hf O O O O O O O O O W O O O W W W O O O O W O O O O O Rb W Rb", "tags": "001111010100100111101010100001111000001110011111100001000101111000001001212112212111211222221112121212211222212222211212111111122121111222211212111111111111111111111111111", "positions_angstrom": [[3.792, 8.636, 7.451], [7.759, 6.128, 5.718], [9.83, 1.097, 9.183], [5.539, 9.373, 12.076], [0.066, 8.675, 8.725], [2.11, 9.453, 10.829], [2.529, 9.743, 5.522], [4.085, 5.247, 9.657], [0.84, 8.974, 7.325], [9.666, 7.332, 8.818], [9.82, 1.981, 7.854], [0.315, 0.647, 5.834], [1.114, 8.558, 9.95], [5.934, 2.507, 5.428], [5.158, 8.145, 8.192], [5.876, 0.41, 11.602], [8.075, 3.396, 11.643], [3.189, 1.144, 8.875], [4.6, 1.379, 11.941], [5.305, 6.587, 7.81], [0.857, 1.363, 11.714], [7.894, 6.068, 7.329], [4.844, 5.256, 11.089], [7.062, 10.428, 5.382], [6.488, 3.016, 9.493], [6.581, 5.103, 5.27], [7.075, 1.338, 7.58], [5.059, 8.904, 5.145], [7.426, 7.683, 5.309], [5.078, 8.268, 9.786], [3.113, 8.516, 11.653], [6.11, 0.453, 10.002], [7.447, 4.067, 10.279], [0.003, 4.905, 5.857], [1.467, 10.311, 6.607], [2.9, 5.617, 5.651], [6.392, 8.9, 7.45], [5.436, 4.038, 5.735], [4.184, 3.988, 11.862], [4.772, 6.673, 11.888], [8.593, 1.478, 10.126], [0.161, 3.307, 5.704], [8.515, 2.015, 5.531], [6.448, 5.184, 10.872], [1.312, 10.32, 11.954], [0.636, 1.482, 10.092], [3.198, 2.445, 9.88], [8.466, 1.817, 11.709], [6.095, 1.569, 8.821], [7.073, 1.446, 5.961], [10.377, 5.223, 7.456], [4.625, 1.343, 8.159], [3.629, 8.592, 5.815], [8.641, 4.858, 9.493], [6.535, 8.962, 5.811], [9.963, 1.967, 6.234], [4.356, 5.309, 8.075], [2.097, 2.288, 12.208], [9.2, 5.596, 5.136], [3.541, 2.543, 11.477], [3.048, 10.376, 9.884], [4.665, 8.198, 11.345], [9.673, 10.009, 8.944], [1.372, 5.433, 5.183], [4.016, 4.548, 5.064], [2.956, 5.472, 7.277], [5.168, 4.098, 7.351], [2.117, 0.875, 7.68], [9.918, 1.636, 12.42], [3.246, 7.139, 5.243], [9.157, 5.873, 8.309], [7.286, 0.872, 12.281], [4.268, 7.415, 24.936], [1.869, 4.135, 19.117], [0.771, 10.229, 24.891], [3.314, 5.025, 18.123], [4.779, 6.001, 19.432], [0.77, 3.609, 23.401], [4.271, 8.861, 23.414], [7.888, 9.105, 21.223], [6.022, 5.024, 22.919], [2.35, 3.055, 20.633], [8.035, 1.574, 17.848], [7.615, 6.091, 20.724], [4.269, 3.608, 23.403], [6.582, 3.906, 18.957], [6.131, 8.269, 19.746], [6.022, 10.274, 22.929], [0.769, 4.975, 24.876], [7.768, 10.228, 24.89], [7.772, 4.976, 24.876], [2.52, 5.023, 22.92], [7.634, 3.631, 21.26], [8.649, 8.254, 15.056], [6.142, 10.115, 20.695], [7.767, 2.171, 24.932], [5.6, 1.758, 16.966], [7.767, 7.416, 24.935], [4.968, 8.012, 16.973], [6.019, 6.271, 24.506], [8.077, 7.713, 19.51], [4.268, 2.169, 24.934], [0.77, 8.862, 23.416], [9.948, 1.226, 17.056], [6.784, 8.403, 16.175], [2.52, 2.494, 23.119], [9.52, 7.748, 23.124], [7.77, 8.862, 23.415], [9.518, 10.275, 22.934], [5.926, 4.908, 20.682], [6.019, 7.748, 23.123], [2.519, 10.275, 22.932], [9.519, 6.269, 24.506], [9.518, 1.027, 24.515], [2.519, 6.27, 24.506], [0.868, 8.97, 21.233], [9.406, 4.82, 20.791], [0.77, 2.171, 24.931], [9.882, 0.041, 20.675], [6.019, 1.023, 24.513], [10.055, 6.457, 19.889], [0.898, 7.841, 19.288], [9.226, 3.453, 19.307], [5.988, 1.54, 19.819], [0.625, 3.848, 21.363], [9.688, 8.971, 19.385], [4.997, 4.945, 16.841], [9.519, 2.496, 23.12], [4.274, 10.227, 24.888], [4.919, 10.158, 18.792], [4.271, 4.974, 24.876], [7.59, 6.161, 17.998], [10.433, 0.817, 18.847], [0.154, 10.091, 16.027], [4.314, 8.078, 18.815], [9.52, 5.023, 22.919], [6.018, 2.495, 23.12], [7.768, 3.61, 23.402], [2.52, 7.749, 23.124], [4.209, 3.777, 21.273], [2.499, 10.242, 20.867], [2.52, 1.026, 24.514], [0.237, 2.958, 16.488], [0.77, 7.415, 24.935], [2.284, 5.042, 16.309], [2.499, 9.169, 19.176], [0.972, 7.919, 14.516], [0.351, 7.71, 17.349], [8.646, 1.316, 15.358], [2.57, 6.811, 18.638], [3.304, 1.34, 19.989], [6.874, 1.532, 15.617], [6.18, 2.263, 14.238], [9.978, 5.826, 15.789], [8.174, 1.112, 20.66], [7.665, 2.453, 19.418], [0.681, 4.53, 15.663], [4.298, 1.384, 18.261], [7.796, 8.768, 17.702], [1.058, 1.179, 21.129], [3.013, 0.938, 17.188], [7.48, 3.64, 16.183], [10.323, 8.322, 15.742], [6.827, 6.357, 15.422], [4.313, 9.322, 21.293], [6.393, 10.246, 15.398], [0.779, 4.246, 13.966], [4.102, 3.17, 18.556], [8.701, 5.808, 13.27], [6.747, 5.154, 16.77], [3.157, 9.892, 14.794]]}, "structure_after_r2SCAN": {"cell_angstrom": [10.5, 10.5, 30.0], "elements": "O Si Si O Si Si O O O O O O O O Si Si O Si O O Si O Si O O O O O O O O O Si Si Si Si O Si O O O O O O O O O Si Si Si O O Si O Si Si Si O O Si O Si O O O O O O O O Si O O O O Hf O Hf Hf O O Hf O O Hf O O O O O O O O O Hf O O O O Hf Hf O Hf Hf Hf O O Hf O Hf O O Hf Hf Hf O Hf O Hf Hf O Hf O O O O O O O O O O O O Hf O O Hf O O Hf Hf O O O O O O O O O W O O O W W W O O O O W O O O O O Rb W Rb", "tags": "001111010100100111101010100001111000001110011111100001000101111000001001212112212111211222221112121212211222212222211212111111122121111222211212111111111111111111111111111", "positions_angstrom": [[3.792, 8.636, 7.451], [7.759, 6.128, 5.718], [9.809, 1.114, 9.204], [5.558, 9.39, 12.063], [0.059, 8.688, 8.728], [2.103, 9.467, 10.834], [2.529, 9.743, 5.522], [4.062, 5.27, 9.646], [0.84, 8.974, 7.325], [9.658, 7.346, 8.79], [9.82, 1.981, 7.854], [0.315, 0.647, 5.834], [1.1, 8.571, 9.953], [5.934, 2.507, 5.428], [5.158, 8.145, 8.192], [5.852, 0.446, 11.626], [8.078, 3.436, 11.635], [3.187, 1.145, 8.881], [4.55, 1.382, 11.935], [5.305, 6.587, 7.81], [0.836, 1.393, 11.712], [7.894, 6.068, 7.329], [4.823, 5.275, 11.08], [7.062, 10.428, 5.382], [6.495, 3.03, 9.478], [6.581, 5.103, 5.27], [7.075, 1.338, 7.58], [5.059, 8.904, 5.145], [7.426, 7.683, 5.309], [5.081, 8.279, 9.78], [3.111, 8.519, 11.63], [6.107, 0.48, 10.021], [7.446, 4.085, 10.28], [0.003, 4.905, 5.857], [1.467, 10.311, 6.607], [2.9, 5.617, 5.651], [6.392, 8.9, 7.45], [5.436, 4.038, 5.735], [4.147, 4.014, 11.831], [4.791, 6.693, 11.88], [8.578, 1.47, 10.162], [0.161, 3.307, 5.704], [8.515, 2.015, 5.531], [6.422, 5.2, 10.825], [1.313, 10.358, 11.932], [0.619, 1.509, 10.089], [3.183, 2.445, 9.878], [8.446, 1.859, 11.745], [6.096, 1.578, 8.831], [7.073, 1.446, 5.961], [10.377, 5.223, 7.456], [4.625, 1.343, 8.159], [3.629, 8.592, 5.815], [8.637, 4.865, 9.479], [6.535, 8.962, 5.811], [9.963, 1.967, 6.234], [4.356, 5.309, 8.075], [2.058, 2.343, 12.206], [9.2, 5.596, 5.136], [3.511, 2.564, 11.482], [3.044, 10.368, 9.866], [4.665, 8.221, 11.347], [9.668, 10.026, 8.932], [1.372, 5.433, 5.183], [4.016, 4.548, 5.064], [2.956, 5.472, 7.277], [5.168, 4.098, 7.351], [2.117, 0.875, 7.68], [9.904, 1.649, 12.433], [3.246, 7.139, 5.243], [9.157, 5.873, 8.309], [7.226, 0.969, 12.328], [3.694, 8.259, 24.821], [1.341, 4.979, 19.02], [0.197, 11.073, 24.776], [2.759, 5.921, 18.057], [4.24, 6.891, 19.361], [0.196, 4.454, 23.286], [3.697, 9.705, 23.299], [7.333, 9.975, 21.118], [5.448, 5.868, 22.805], [1.772, 3.911, 20.562], [7.428, 2.442, 17.692], [7.042, 6.937, 20.602], [3.696, 4.453, 23.288], [6.04, 4.775, 18.799], [5.61, 9.182, 19.613], [5.448, 11.118, 22.815], [0.195, 5.819, 24.761], [7.194, 11.073, 24.776], [7.198, 5.82, 24.761], [1.946, 5.867, 22.805], [7.053, 4.462, 21.128], [8.1, 9.048, 14.946], [5.593, 11.006, 20.584], [7.194, 3.015, 24.817], [4.974, 2.566, 16.752], [7.194, 8.26, 24.82], [4.425, 8.898, 16.928], [5.445, 7.115, 24.391], [7.528, 8.568, 19.406], [3.694, 3.013, 24.819], [0.196, 9.707, 23.302], [9.386, 2.092, 16.977], [6.252, 9.22, 16.089], [1.947, 3.339, 23.004], [8.946, 8.592, 23.01], [7.196, 9.706, 23.3], [8.945, 11.119, 22.82], [5.358, 5.749, 20.581], [5.445, 8.592, 23.008], [1.945, 11.12, 22.817], [8.945, 7.114, 24.391], [8.944, 1.872, 24.4], [1.946, 7.115, 24.391], [0.315, 9.816, 21.125], [8.834, 5.673, 20.687], [0.196, 3.015, 24.816], [9.291, 0.878, 20.602], [5.445, 1.868, 24.398], [9.499, 7.304, 19.809], [0.334, 8.692, 19.22], [8.657, 4.315, 19.173], [5.41, 2.445, 19.683], [0.037, 4.692, 21.243], [9.136, 9.828, 19.292], [4.437, 5.827, 16.776], [8.945, 3.34, 23.006], [3.7, 11.071, 24.773], [4.35, 11.055, 18.688], [3.697, 5.819, 24.762], [7.056, 7.018, 17.89], [9.78, 1.711, 18.775], [-0.429, 10.91, 16.014], [3.756, 8.974, 18.781], [8.947, 5.867, 22.804], [5.444, 3.34, 23.005], [7.194, 4.454, 23.287], [1.946, 8.593, 23.009], [3.645, 4.633, 21.159], [1.935, 11.11, 20.748], [1.946, 1.87, 24.399], [-0.272, 3.815, 16.424], [0.196, 8.259, 24.82], [1.74, 5.968, 16.24], [1.905, 10.064, 19.038], [0.446, 8.771, 14.508], [-0.252, 8.477, 17.281], [8.124, 2.153, 15.246], [2.026, 7.69, 18.61], [2.756, 2.223, 19.908], [6.344, 2.352, 15.48], [5.766, 3.011, 14.013], [9.41, 6.586, 15.672], [7.564, 1.944, 20.521], [7.106, 3.315, 19.291], [0.18, 5.36, 15.573], [3.737, 2.285, 18.156], [7.296, 9.622, 17.575], [0.478, 2.018, 21.022], [2.372, 1.884, 17.164], [6.88, 4.471, 16.022], [9.746, 9.15, 15.693], [6.236, 7.187, 15.352], [3.747, 10.149, 21.139], [5.881, 11.052, 15.279], [0.32, 5.024, 13.882], [3.587, 4.061, 18.438], [7.979, 6.264, 13.345], [6.187, 5.976, 16.707], [2.675, 10.504, 15.144]]}, "run_times": ["melt and quench of 2 cells with the learned potential PET-MAD, 64 runs (171 atoms): 2,789 to 5,677 s each on 4 vCPUs (AMD EPYC, Intel Xeon).", "r²SCAN relaxation, 128 runs (171 atoms): 146 to 1,477 s each on 16 vCPUs (AMD EPYC, Intel Xeon).", "HSE06 single point, 4 runs (171 atoms): 483 to 1,180 s each on 16 vCPUs (AMD EPYC, Intel Xeon)."]}